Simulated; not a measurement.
{"formula": "NaPdPb", "space_group": "Fmmm", "property": "electric field gradients and quadrupole couplings", "method": {"name": "r²SCAN", "program": "our DFT code", "known_error": "In our tests on 74 crystals, 83 quadrupole couplings of various elements lay typically 10% from the measured ones, and within 25% four times in five, though small ones can be far off."}, "notes": ["The gradients are for atoms at rest. Vzz is the tensor's principal value of largest size. A coupling is the size of eQVzz/h, for the isotope's tabulated quadrupole moment Q (Stone, IAEA, INDC(NDS)-0833, 2021).", "Spin–orbit coupling is left out, which can move the gradients at and beside Pb. In our tests it moved some heavy elements' by next to nothing, and Bi's in Bi₂Se₃ by over half.", "The gradient at Pd is what is left of large parts that cancel. In our repeats of gradients over 0.3 × 10²¹ V/m² that passed our other checks, our DFT code's and VASP's sizes differed by over a quarter at 3 of 36 sites of Pd and 12 of 55 of Pt.", "We haven't compared a gradient at Pb with measurement, so the known error doesn't cover it."], "caution": "Some of these results are doubtful; see the notes after them.", "structure": {"cell": {"a": 5.734, "b": 9.082, "c": 10.289}, "sites": [["Na", "8h", 0, 0.1727, 0], ["Pd", "8f", 0.25, 0.25, 0.25], ["Pb", "8i", 0, 0, 0.3365]], "relaxed_in": "r²SCAN", "starting_structure": "a guess, made by putting other elements into another crystal's structure, and relaxing or resizing it with learned potentials"}, "values": {"sites": {"Na": {"Vzz_1e21_V_per_m2": -1.59, "asymmetry": 0.37, "Vzz_axis": "along c", "isotope": "23Na", "quadrupole_coupling_size_MHz": 4.01, "highest_NQR_line_MHz": 2.05}, "Pd": {"Vzz_1e21_V_per_m2": -6.96, "asymmetry": 0.68, "isotope": "105Pd", "quadrupole_coupling_size_MHz": 111, "highest_NQR_line_MHz": 31.0}, "Pb": {"Vzz_1e21_V_per_m2": -37.0, "asymmetry": 0.37}}}, "ground_state": {"method": "r²SCAN", "program": "our DFT code", "energy_above_hull_meV_per_atom": 0, "magnetic_order": "none"}, "notes_on_the_results": {"notes": ["At Pd and Pb, a coarser mesh of k-points may change the gradient by up to a quarter, or by 0.04 × 10²¹ V/m² where it is small.", "The remaining notes are on the crystal's structure and ground state.", "Learned potentials relaxed some other structures of this formula and put them higher, and DFT didn't calculate them, so one may still be lower."]}, "run_times": {"this_property": ["Our DFT code, r²SCAN single point with electric field gradients (6 atoms, 2,916 k-points): 21 s on 16 vCPUs (Intel Xeon).", "Our DFT code, r²SCAN single point with electric field gradients (6 atoms, 1,372 k-points): 37 s on 4 vCPUs (Intel Xeon).", "Together these used 8.1 vCPU-minutes."]}}